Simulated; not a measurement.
{"formula": "Ta2BSb", "space_group": "P6_3/mmc", "property": "Bader charges", "method": {"name": "r²SCAN, with Bader's analysis of the density", "program": "our DFT code", "known_error": "In our tests on over 100 crystals, our DFT code's and VASP's mean charges of an element differed by 0.01 e in the median, and by about 0.3 e at most, in perchlorates, where our DFT code's match a calculation with all the electrons."}, "notes": ["A Bader charge is not an oxidation state: in a salt it's usually smaller, and in an alloy it also counts how the atoms share the space.", "Our own script averages the atoms' charges, and gives any maximum of the density on a bond between two like atoms of a non-metal or metalloid to those atoms.", "Electrons between the atoms, as in an electride, count as an atom's unless the density has a maximum there.", "The values leave out spin–orbit coupling."], "values": {"mean_charges_e": {"Ta": 1.31, "B": -1.76, "Sb": -0.86}, "mean_basin_volumes_Å3": {"Ta": 14.0, "B": 12.8, "Sb": 24.4}}, "structure": {"cell": {"a": 3.439, "c": 12.758}, "sites": [["Ta", "4f", "1/3", "2/3", 0.5888], ["B", "2a", 0, 0, 0], ["Sb", "2c", "1/3", "2/3", 0.25]], "relaxed_in": "r²SCAN", "starting_structure": "a calculated one from the Open Quantum Materials Database"}, "ground_state": {"method": "r²SCAN", "program": "our DFT code", "energy_above_hull_meV_per_atom": 93, "magnetic_order": "none"}, "run_times": {"this_property": ["Our DFT code, r²SCAN single point with Bader charges (8 atoms, 784 k-points): 26 s on 4 vCPUs (AMD EPYC)."]}}